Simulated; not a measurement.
{"formula": "BaRh(BO3)2", "space_group": "R-3", "property": "magnetic ground state among collinear orders", "method": {"name": "r²SCAN", "program": "dft", "known_error": "On insulators without a U in our tests, it told rightly whether a magnet has a net moment or is an antiferromagnet in 124 of 135, missed measured ordered moments by 0.4 μB on average, and gave an order to 9 of 22 that really have none. Its competing phases and elements may have used any of our builds. Put on one zero, their energies agreed within 0.13 meV per atom in nine of ten, but about one magnetic run in fifty ended in another state."}, "notes": ["The moments are spins alone, and a site's is that within a sphere whose radius is about 0.4 of its atom's shortest bond. That holds only a third to three quarters of a 4d or 5d ion's spin."], "caution": "Some of these results are doubtful; see the notes after them.", "values": {"magnetic_order": "antiferromagnetic", "kind_of_order_is_decided_in_this_method": true, "net_moment_μB_per_formula_unit": 0.0, "site_moments_μB": {"Rh": [0.5, -0.5], "O": [0.08, -0.08, 0.0]}, "list_of_orders": [{"order": "spins opposed in none of the Rh–Rh pairs at 4.92 Å, none at 4.95 Å, none at 4.99 Å, all at 6.44 Å and all at 6.47 Å", "energy_meV_per_magnetic_atom": -0.6}, {"order": "parallel spins", "energy_meV_per_magnetic_atom": 0}, {"order": "spins opposed in all of the Rh–Rh pairs at 4.92 Å, none at 4.95 Å, all at 4.99 Å, all at 6.44 Å and all at 6.47 Å", "energy_meV_per_magnetic_atom": 10.6}, {"order": "spins opposed in none of the Rh–Rh pairs at 4.92 Å, all at 4.95 Å, all at 4.99 Å, none at 6.44 Å and all at 6.47 Å", "energy_meV_per_magnetic_atom": 13.3}, {"order": "the ground state's order (spins opposed in all of the Rh–Rh pairs at 4.92 Å, all at 4.95 Å, none at 4.99 Å, all at 6.44 Å and none at 6.47 Å)", "energy_meV_per_magnetic_atom": 15.1}]}, "structure": {"cell": {"a": 4.943, "c": 17.58}, "sites": [["Ba", "3a", 0, 0, 0], ["Rh", "3b", 0, 0, 0.5], ["B", "6c", 0, 0, 0.2264], ["O", "18f", 0.0306, 0.4253, 0.899]], "relaxed_in": "r²SCAN", "starting_structure": "a calculated one from the Alexandria database"}, "ground_state": {"method": "r²SCAN", "program": "dft", "energy_above_hull_meV_per_atom": 94}, "notes_on_the_results": {"notes": ["By their coarse meshes of k-points, the list's energies can be several meV off.", "Spins are opposed in 2/3 of the Rh–Rh pairs at 4.94 Å and in 2/3 at 6.52 Å. The spins form alternating (012) layers, 3.8 Å apart.", "This is the lowest state found from 13 collinear starts. The list's distances and energies, per Rh, are from rougher runs with fewer k-points, on one structure close to the final one. With the two compared states relaxed and with the full k-points, this state lies 1.7 meV per Rh below parallel spins. The order that is lowest in the list ends 1.4 meV per Rh above this one.", "The starting structure's symmetry leaves electrons in a partly filled degenerate level, so strains that split it were tried too, and led to this state. Parallel spins weren't found with the same distortion, so the small difference between the two may hold more than a coupling of the spins.", "A distortion to a lower symmetry strains the crystal by up to 2.3% and shifts atoms by up to 0.07 Å, which is averaged out in the structure that is given. Before that averaging, Rh has 6 O (2 at 1.95, 2 at 1.99 and 2 at 2.03 Å).", "Without a U, the gap in r²SCAN of a compound with moments on an open d shell can be several times too narrow.", "The ground state leaves out spin–orbit coupling, which is strong on Rh, and can change or remove the moments, and with them the order and any gap."]}}